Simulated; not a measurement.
{"formula": "Cs2WS4", "space_group": "P2_1/m", "property": "relaxed structure and formation energy", "method": {"name": "r²SCAN+rVV10", "program": "dft"}, "notes": ["The values with spin–orbit coupling rest on a further run, with no atom moved. All the others leave it out.", "The hull is built from a list of measured and predicted phases of these elements, in the same method. Most of those were relaxed by a learned potential and then loosely by DFT, which in a few left the potential's cell as it was.", "In our tests the cohesive energies of 22 transition metals missed by 0.4 eV per atom on average, and a compound carries its elements' errors in proportion.", "A label such as Cs1 counts that element's sites, in the structure's order.", "The formation energy is relative to bcc Cs, bcc W and orthorhombic S₈.", "The gap in r²SCAN+rVV10 is typically 20 to 30% too narrow, by our tests."], "caution": "Some of these results are doubtful; see the notes after them.", "structure": {"cell": {"a": 6.962, "b": 7.16, "c": 10.019, "beta": 111.2}, "sites": [["Cs", "2e", 0.1186, 0.25, 0.3865], ["Cs", "2e", 0.3003, 0.25, 0.9845], ["W", "2e", 0.6607, 0.25, 0.7616], ["S", "2e", 0.8139, 0.25, 0.9972], ["S", "2e", 0.894, 0.25, 0.6616], ["S", "4f", 0.5341, 0.5021, 0.3045]], "relaxed_in": "r²SCAN+rVV10", "before_relaxation": {"source": "a calculated one from the Alexandria database", "space_group": "P2_1/m", "cell": {"a": 7.521, "b": 7.271, "c": 10.378, "beta": 106.91}, "sites": [["Cs", "2e", 0.1977, 0.25, 0.432], ["Cs", "2e", 0.2839, 0.25, 0.9694], ["W", "2e", 0.689, 0.25, 0.7764], ["S", "2e", 0.8198, 0.25, 0.9969], ["S", "2e", 0.903, 0.25, 0.668], ["S", "4f", 0.4901, 0.5048, 0.2789]]}}, "values": {"formation_energy_eV_per_atom": -1.203, "energy_above_hull_meV_per_atom": 17, "cohesive_energy_eV_per_atom": 4.38, "band_gap_eV": 2.53, "gap_is_direct": false, "least_direct_gap_eV": 2.57, "density_g_per_cm3": 4.12, "volume_Å3_per_atom": 33.26, "magnetic_order": "none", "formation_energy_with_spin_orbit_eV_per_atom": -1.195, "band_gap_with_spin_orbit_eV": 2.52, "least_direct_gap_with_spin_orbit_eV": 2.55, "dimensions_of_bonding": 3, "is_polar": false, "nearest_neighbours_Å": {"W–S": 2.19, "Cs–S": 3.43}, "neighbours": {"Cs1": "10 S (8 at 3.61 to 3.74 and 2 at 4.25 Å) and 3 W (1 at 4.26 and 2 at 4.36 Å) [1 more S at 5.10 Å]", "Cs2": "9 S at 3.43 to 3.91 Å and 1 W at 3.92 Å", "W": "4 S (2 at 2.19, 1 at 2.20 and 1 at 2.21 Å) [WS₄ tetrahedron]", "S1": "1 W at 2.21 Å and 5 Cs at 3.43 to 3.71 Å", "S2": "1 W at 2.20 Å and 4 Cs (1 at 3.44, 2 at 3.61 and 1 at 3.63 Å)", "S3": "1 W at 2.19 Å and 5 Cs at 3.52 to 4.25 Å"}, "lowest_mixture_of_other_formulas": [{"formula": "Cs3WS4", "space_group": "Pnma", "share_of_atoms": 0.457, "formation_energy_eV_per_atom": -1.222, "structure_is_by_analogy": true}, {"formula": "Cs2S3", "space_group": "Cmc2_1", "share_of_atoms": 0.286, "formation_energy_eV_per_atom": -1.021, "structure_is_from": "the Materials Project"}, {"formula": "WS2", "space_group": "P6_3/mmc", "share_of_atoms": 0.257, "formation_energy_eV_per_atom": -0.916, "structure_is_from": "the Materials Project"}], "energy_above_that_mixture_meV_per_atom": -116}, "measured": ["Measured on Cs2WS4 (Pnma): volume 33.20 Å³/atom (170 K, diffraction)."], "notes_on_the_results": {"notes": ["DFT reaches this structure both by itself and after a learned potential has taken the relaxation's first steps. No distortion of lower symmetry was looked for, except any that an order of spins or orbitals brings, so the crystal may be unstable against one.", "The crystal's relaxation moved far from the starting structure.", "The crystal lies 17 meV per atom above another structure of this formula, a measured one (COD 2214427) in space group Pnma. That structure has a formation energy of −1.219 eV per atom and 33.5 Å³ per atom, and is listed with 28 atoms in its primitive cell. On its own mesh of k-points, that structure's gap is 2.4 eV in r²SCAN+rVV10.", "No moments survive from a start with parallel spins.", "The band gap is indirect, from the zone-boundary point k = (0.5, 0, 0) to a point near k = (0.21, 0, −0.17). The least direct gap lies at a point near k = (0.41, 0, −0.25). Here k is in the reciprocal axes of the conventional cell."], "on_the_method": {"known_error": "On compounds with a large volume per atom in our tests, it missed measured formation enthalpies by 0.06 eV per atom and volumes by 1.7% on average. Its competing phases and elements may have used any of our builds. Put on one zero, their energies agreed within 0.13 meV per atom in nine of ten, but about one magnetic run in fifty ended in another state."}}, "run_times": {"relaxation_and_ground_state": ["The learned potential PET-MAD, first guess at the structure, which DFT may not use (14 atoms): 19 s on 4 vCPUs (AMD EPYC).", "r²SCAN+rVV10 single point, 3 runs (14 atoms): from 10 s to 20 s (both of those: 24 k-points, spin-polarised) on 16 vCPUs (Intel Xeon), summing to 40 s.", "r²SCAN+rVV10 single point (14 atoms, 18 k-points): 15 s on 4 vCPUs (Intel Xeon).", "r²SCAN+rVV10 relaxation, 3 runs (14 atoms): from 5 s (12 k-points, 6 steps) to 15 s (24 k-points, 7 steps) on 16 vCPUs, summing to 29 s.", "r²SCAN+rVV10 single point with band energies, 2 runs (14 atoms, 24 k-points): 7 s (bands at 77 k-points) and 11 s (bands at 38 k-points) on 16 vCPUs.", "r²SCAN+rVV10 single point with band energies, 2 runs (14 atoms, 24 k-points, bands at 10 k-points): 18 to 22 s each on 4 vCPUs (Intel Xeon).", "r²SCAN+rVV10+SOC single point with band energies (14 atoms, 18 k-points, bands at 16 k-points): 14 s on 16 vCPUs (Intel Xeon).", "Together these used 32 vCPU-minutes."]}}